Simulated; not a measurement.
{"formula": "Ca3Ce2UAs6", "space_group": "C2/m", "property": "relaxed structure and formation energy", "method": {"name": "r²SCAN+rVV10", "program": "dft", "known_error": "On compounds of Pa to Cm in our tests, with or without rVV10, it missed over 50 measured formation enthalpies by 0.07 to 0.08 eV per atom and 147 volumes by 2.2% on average. Its competing phases and elements may have used any of our builds. Put on one zero, their energies agreed within 0.13 meV per atom in nine of ten, but about one magnetic run in fifty ended in another state."}, "notes": ["A learned potential took the relaxation's first steps, and DFT finished it. No distortion of lower symmetry was looked for, except any that an order of spins or orbitals brings, so the crystal may be unstable against one.", "The values with spin–orbit coupling rest on a further run, with no atom moved and the spins started along c. All the others leave it out. With Pa to Cm we haven't tested the coupling's effect on the formation energy against measurement, and it can differ much between functionals and between programs.", "The hull is built from a list of measured and predicted phases of these elements, in the same method. Most of those were relaxed by a learned potential and then loosely by DFT, which in a few left the potential's cell as it was.", "In our tests the cohesive energies of Th to Cm missed by up to 1 eV per atom.", "The states at the Fermi level are averaged over about 0.1 eV.", "A label such as Ca1 counts that element's sites, in the structure's order.", "The formation energy is relative to fcc Ca, fcc Ce, α-U and grey As.", "Our list of phases has no other structure of this formula, so none was compared.", "r²SCAN leaves the 4f electron of trivalent Ce at the Fermi level, which can make an insulator a metal. A partly filled 4f shell has several states in r²SCAN, and a calculation can end in one that is up to 0.1 eV per atom above the lowest.", "A partly filled 5f shell has several states in r²SCAN, and a calculation can end in one that is up to 0.1 eV per atom above the lowest, with another gap and another ranking of the magnetic orders. In our tests, r²SCAN's volumes for metals with moments on uranium ran from 4% too small to 7% too large.", "The moments on uranium are the spins alone, without the orbital moment, which opposes the spin and is usually as large or larger. The real moments on uranium, and their order, may be quite different, and in many such metals they vanish.", "Uranium has no stable isotope, so this crystal is radioactive.", "r²SCAN+rVV10 can give a metal moments that are too large, or that the real one lacks, and can choose the wrong order.", "The moment on Ce is the spin alone, without the orbital moment, which opposes the spin and is usually larger."], "values": {"formation_energy_eV_per_atom": -1.446, "energy_above_hull_meV_per_atom": 3, "cohesive_energy_eV_per_atom": 4.76, "band_gap_eV": 0.0, "states_at_fermi_level_per_eV_per_atom": 0.89, "unenhanced_sommerfeld_coefficient_mJ_per_K2_per_mol_of_atoms": 2.09, "density_g_per_cm3": 5.74, "volume_Å3_per_atom": 26.23, "magnetic_order": "antiferromagnetic", "kind_of_order_is_decided_in_this_method": true, "net_moment_μB_per_formula_unit": 0.0, "formation_energy_with_spin_orbit_eV_per_atom": -1.457, "band_gap_with_spin_orbit_eV": 0.0, "states_at_fermi_level_with_spin_orbit_per_eV_per_atom": 0.89, "dimensions_of_bonding": 3, "is_polar": false, "nearest_neighbours_Å": {"U–As": 2.83, "Ce–As": 2.95, "Ca–As": 3.0}, "neighbours": {"Ca1": "6 As (4 at 3.00 and 2 at 3.11 Å) [CaAs₆ octahedron, angles 86 to 94°]", "Ca2": "6 As (2 at 3.00, 2 at 3.02 and 2 at 3.08 Å) [CaAs₆ octahedron, angles 85 to 93°]", "Ce": "6 As at 2.95 Å [CeAs₆ octahedron, angles 84 to 94°]", "U": "6 As (2 at 2.83 and 4 at 2.84 Å) [UAs₆ octahedron]", "As1": "1 U at 2.83 Å, 2 Ce at 2.95 Å and 3 Ca (2 at 3.02 and 1 at 3.11 Å)", "As2": "1 U at 2.84 Å, 2 Ce at 2.95 Å and 3 Ca (2 at 3.00 and 1 at 3.08 Å)"}, "lowest_mixture_of_other_formulas": [{"formula": "Ca2UAs3", "space_group": "Fddd", "share_of_atoms": 0.5, "formation_energy_eV_per_atom": -1.314, "structure_is_from": "Alexandria"}, {"formula": "CaCe5As6", "space_group": "C2/m", "share_of_atoms": 0.4, "formation_energy_eV_per_atom": -1.657, "structure_is_from": "Alexandria"}, {"formula": "CaAs", "space_group": "P-62m", "share_of_atoms": 0.1, "formation_energy_eV_per_atom": -1.292, "structure_is_from": "the Materials Project"}], "energy_above_that_mixture_meV_per_atom": 3}, "structure": {"cell": {"a": 7.315, "b": 12.668, "c": 7.219, "beta": 109.76}, "sites": [["Ca", "2a", 0, 0, 0], ["Ca", "4g", 0, 0.3311, 0], ["Ce", "4h", 0, 0.1664, 0.5], ["U", "2d", 0, 0.5, 0.5], ["As", "4i", 0.257, 0, 0.7333], ["As", "8j", 0.2392, 0.3391, 0.7351]], "relaxed_in": "r²SCAN+rVV10", "before_relaxation": {"source": "a calculated one from the Alexandria database", "space_group": "C2/m", "cell": {"a": 7.342, "b": 12.715, "c": 7.251, "beta": 109.75}, "sites": [["Ca", "2a", 0, 0, 0], ["Ca", "4g", 0, 0.3313, 0], ["Ce", "4h", 0, 0.1664, 0.5], ["U", "2d", 0, 0.5, 0.5], ["As", "4i", 0.255, 0, 0.7318], ["As", "8j", 0.2391, 0.3384, 0.733]]}}, "notes_on_the_results": {"notes": ["Through its 6 As, each Ca shares edges with 6 Ca, 4 Ce and 2 U, and corners with 4 Ce and 2 U. Through its 6 As, Ce shares edges with 6 Ca, 3 Ce and 3 U, and corners with 6 Ca. Through its 6 As, U shares edges with 6 Ca and 6 Ce, and corners with 6 Ca.", "Any gap is under 0.05 eV. Its Fermi level lies less than 0.1 eV above a gap of about 0.5 eV, with 2 electrons between them for every 24 atoms, and less than 0.1 eV below a gap of about 0.3 eV, with 2 holes between them for every 24 atoms. DFT can miss strong correlation in the 5f bands of uranium, so the real states at the Fermi level may be quite different."]}, "run_times": {"relaxation_and_ground_state": ["The learned potential PET-OMat, first guess at the structure, which DFT may not use (12 atoms): 6 s on 4 vCPUs (AMD EPYC).", "r²SCAN+rVV10 single point (12 atoms, 36 k-points, spin-polarised): 41 s on 4 vCPUs (Intel Xeon).", "r²SCAN+rVV10 single point, 20 runs: from 12 s (12 atoms, 5×5×5 k-mesh, spin-polarised, light settings) to 2.0 min (24 atoms, 144 k-points, spin-polarised) on 16 vCPUs, summing to 16 min.", "r²SCAN+rVV10 relaxation (12 atoms, 5×5×5 k-mesh, spin-polarised, 4 steps): 3.2 min on 16 vCPUs (Intel Xeon).", "r²SCAN+rVV10 single point, 2 runs (24 atoms, spin-polarised, light settings): 1.8 min (75 k-points) and 2.7 min (60 k-points) on 16 vCPUs (Intel Xeon).", "r²SCAN+rVV10 single point with band energies (24 atoms, 144 k-points, bands at 131 k-points, spin-polarised): 4.0 min on 16 vCPUs (Intel Xeon).", "r²SCAN+rVV10 single point with density of states (24 atoms, 32 k-points, 256-point k-mesh for the density of states, spin-polarised): 91 s on 16 vCPUs (Intel Xeon).", "r²SCAN+rVV10+SOC single point with density of states (24 atoms, 32 k-points, 256-point k-mesh for the density of states): 7.5 min on 16 vCPUs (Intel Xeon).", "Together these used 9.8 vCPU-hours."]}}